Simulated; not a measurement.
{"series": "XPS lines: A vacancy of O at the interface, for monoclinic HfO₂ between electrodes, by the electrode", "what_changes": "the electrode. The atom with the hole differs too, as each member says", "about": "These values are gathered from the members' own records, and the series may have further members that aren't given here. A pair of members is compared in the methods that have both. The methods disagree on it if two put it in opposite orders, each by more than any stated margin, and it's otherwise too close to tell if one is within that margin. Signs are counted likewise. A percentage is null where the mean size is within the margin. Agreement between methods doesn't show that they're right.", "quantities": [{"quantity": "the change that the defect makes in an atom's Hf 4f binding energy, in eV", "methods_and_checks": ["XPS binding energies by ΔSCF in VASP 6.6.1, with plane waves to 420 eV and PAW potentials, in the meta-GGA r²SCAN, the meta-GGA LAK and the GGA PBEsol, each self-consistent. A binding energy is the total energy with one core electron taken from one atom, less the ground state's, with the atoms held. The valence electrons relax about the hole. The hole is spherical and has no spin, and the other core electrons are frozen, so there are no multiplets, spin–orbit splittings, satellites or widths. The structures were relaxed beforehand in our DFT code's r²SCAN. The runs have the one k-point (¼, ¼, 0), 0.2 eV of Gaussian smearing and no spin. The electron goes to the Fermi level, so the cell stays neutral. The hole's periodic images are removed by this study's own model of a Gaussian charge between grounded plates, with the oxide's calculated optical permittivity. The metal's electrons screen the hole, partly on its own atom, whose gain is counted in the bands within about 1 eV of the Fermi level. Holes are made only in the metal and within about 5.5 Å of it, since in so small a cell a further one and its images can pull the oxide's conduction band down to the Fermi level. The defect has the lowest form that a search found near its site, from starts that were built by rule or proposed by learned potentials. It's named as it was built, and its bonds show what it became. Only a few of the added and near atoms have a hole. Most near ones were picked for a bond to an added atom or for the largest change of their potential in our DFT code, so they aren't typical. The Fermi level sets its charge. Its own images are removed by that model too, with the static permittivity and a charge that is fitted to the far atoms' levels. Each binding energy is calculated as a difference from the same line in a gas. A shift uses no measured value. Against measurements, this study's HSE06 values (r²SCAN's at metals) were off on average by 0.32 eV (28.4%) in 55 shifts of atoms at interfaces or defects (with the right sign in 50 of the 51 of 0.3 eV or more), 0.33 eV (12.1%) in 16 shifts between layers (with the right sign in 16 of the 16 of 0.3 eV or more) and 0.42 eV (42% of a typical shift of 1 eV) in 38 lines counted from another element's or from a metal's Fermi level. Our marks are 25% with nine right signs in ten for each of the first two groups, and 0.5 eV for the third. By those, the first misses. Without GeO₂'s values, whose miss led us to change Ge's PAW file, the first group was 0.29 eV (26.6%) off, and the first misses. 49 more measured values have no calculated one. A measured peak's assignment to a bonding is itself often inferred, and some were measured on another shell, as Ga's and Ge's 3d. As a test of the frozen core, HSE06's shifts between gas molecules were set against all-electron ΔSCF in PySCF: Hf 4f was, on average over 3 shifts, 0.29 eV (21%) too large. Each value is one atom's, in one small model, and atoms of one bonding differ by a few tenths of an eV in a glass. The core is frozen but for the hole."], "members": [{"member": "Mo(110) with 5.6 more O per nm², on the oxide's (010) face: a vacancy of O (built at O255), 1.7 Å into the monoclinic HfO₂(010) from the electrode's outer plane at interface 2: Hf234, 2.0 Å from the defect's centre, with bonds to five O and one Mo", "note": "In r²SCAN, LAK and PBEsol the hole on Hf234 with the defect takes much of an electron from the metal, so its line is a well-screened state's, up to about 1 eV under the poorly screened one. In r²SCAN, LAK and PBEsol the hole on Hf234 in the clean stack takes much of an electron from the metal, so its line is a well-screened state's, up to about 1 eV under the poorly screened one.", "r²SCAN": -0.15, "LAK": -0.16, "PBEsol": -0.1}, {"member": "Mo(110) with 5.6 more O per nm², on the oxide's (010) face: a vacancy of O (built at O79), 1.9 Å into the monoclinic HfO₂(010) from the electrode's outer plane at interface 1: Hf91, 2.0 Å from the defect's centre, with bonds to six O and one Mo", "note": "In PBEsol the hole on Hf91 with the defect takes much of an electron from the metal, so its line is a well-screened state's, up to about 1 eV under the poorly screened one.", "r²SCAN": -0.13, "LAK": -0.17, "PBEsol": -0.05}, {"member": "TaC(001), on the oxide's (001) face: a vacancy of O (built at O133), 2.1 Å into the monoclinic HfO₂(001) from the electrode's outer plane at interface 1: Hf142, 1.8 Å from the defect's centre, with bonds to four O and one C", "note": "With the defect, Hf142 lies 2.1 Å from its own site in the clean stack. In r²SCAN and PBEsol the hole on Hf142 with the defect takes much of an electron from the metal, so its line is a well-screened state's, up to about 1 eV under the poorly screened one. In r²SCAN, LAK and PBEsol the hole on Hf142 in the clean stack takes much of an electron from the metal, so its line is a well-screened state's, up to about 1 eV under the poorly screened one.", "r²SCAN": -0.3, "LAK": -0.3, "PBEsol": -0.2}, {"member": "TaN(001), on the oxide's (001) face: a vacancy of O (built at O132), 2.0 Å into the monoclinic HfO₂(001) from the electrode's outer plane at interface 1: Hf142, 2.0 Å from the defect's centre, with bonds to four O and one N", "note": "With the defect, N121 lies 2.4 Å from its own site in the clean stack; N121 has moved onto the site of O132. In r²SCAN, LAK and PBEsol the hole on Hf142 with the defect takes much of an electron from the metal, so its line is a well-screened state's, up to about 1 eV under the poorly screened one. In r²SCAN, LAK and PBEsol the hole on Hf142 in the clean stack takes much of an electron from the metal, so its line is a well-screened state's, up to about 1 eV under the poorly screened one.", "r²SCAN": -0.19, "LAK": -0.16, "PBEsol": -0.23}, {"member": "TaN(001), on the oxide's (001) face: a vacancy of O (built at O308), 1.9 Å into the monoclinic HfO₂(001) from the electrode's outer plane at interface 2: Hf299, 2.6 Å from the defect's centre, with bonds to five O and one N", "note": "With the defect, N7 lies 1.8 Å from its own site in the clean stack; N7 has moved onto the site of O308. In r²SCAN and PBEsol the hole on Hf299 with the defect takes much of an electron from the metal, so its line is a well-screened state's, up to about 1 eV under the poorly screened one. In r²SCAN, LAK and PBEsol the hole on Hf299 in the clean stack takes much of an electron from the metal, so its line is a well-screened state's, up to about 1 eV under the poorly screened one.", "r²SCAN": -0.47, "LAK": -0.47, "PBEsol": -0.43}, {"member": "TiN(001) with 3.7 more O per nm², on the oxide's (010) face: a vacancy of O (built at O126), 2.0 Å into the monoclinic HfO₂(010) from the electrode's outer plane at interface 1: Hf131, 2.3 Å from the defect's centre, with bonds to five O", "note": "In r²SCAN, LAK and PBEsol the hole on Hf131 with the defect takes much of an electron from the metal, so its line is a well-screened state's, up to about 1 eV under the poorly screened one.", "r²SCAN": -0.05, "LAK": -0.11, "PBEsol": 0.0}, {"member": "TiN(001) with 3.7 more O per nm², on the oxide's (010) face: a vacancy of O (built at O293), 2.0 Å into the monoclinic HfO₂(010) from the electrode's outer plane at interface 2: Hf273, 2.0 Å from the defect's centre, with bonds to five O", "note": "With the defect, the defect has rebonded, and left the site at which it was built; O263 lies 2.6 Å from its own site in the clean stack; O263 has moved onto the site of O293; 13 bonds beyond the defect's own atoms have formed or broken, so the changes include a rearrangement of the stack. In LAK the hole on Hf273 with the defect takes much of an electron from the metal, so its line is a well-screened state's, up to about 1 eV under the poorly screened one. In r²SCAN, LAK and PBEsol the hole on Hf273 in the clean stack takes much of an electron from the metal, so its line is a well-screened state's, up to about 1 eV under the poorly screened one.", "r²SCAN": -0.23, "LAK": -0.23, "PBEsol": -0.22}, {"member": "TiN(001) with 7.5 more O per nm², on the oxide's (010) face: a vacancy of O (built at O285), 2.1 Å into the monoclinic HfO₂(010) from the electrode's outer plane at interface 2: Hf273, 2.1 Å from the defect's centre, with bonds to seven O", "note": "With the defect, 5 bonds beyond the defect's own atoms have formed or broken, so the changes include a rearrangement of the stack.", "r²SCAN": 0.13, "LAK": 0.12, "PBEsol": 0.12}, {"member": "TiN(001) with 7.5 more O per nm², on the oxide's (010) face: a vacancy of O (built at O289), 1.6 Å into the monoclinic HfO₂(010) from the electrode's outer plane at interface 1: Hf132, 2.1 Å from the defect's centre, with bonds to five O", "note": "In r²SCAN, LAK and PBEsol the hole on Hf132 with the defect takes much of an electron from the metal, so its line is a well-screened state's, up to about 1 eV under the poorly screened one.", "r²SCAN": 0.27, "LAK": 0.21, "PBEsol": 0.3}, {"member": "TiN(001), on the oxide's (010) face: a vacancy of O (built at O126), 2.0 Å into the monoclinic HfO₂(010) from the electrode's outer plane at interface 1: Hf136, 2.8 Å from the defect's centre, with bonds to six O and one N", "note": "In r²SCAN, LAK and PBEsol the hole on Hf136 in the clean stack takes much of an electron from the metal, so its line is a well-screened state's, up to about 1 eV under the poorly screened one.", "r²SCAN": -0.53, "LAK": -0.51, "PBEsol": -0.49}, {"member": "TiN(001), on the oxide's (010) face: a vacancy of O (built at O269), 2.2 Å into the monoclinic HfO₂(010) from the electrode's outer plane at interface 2: Hf279, 2.3 Å from the defect's centre, with bonds to six O and one N", "note": "In r²SCAN, LAK and PBEsol the hole on Hf279 with the defect takes much of an electron from the metal, so its line is a well-screened state's, up to about 1 eV under the poorly screened one. In r²SCAN, LAK and PBEsol the hole on Hf279 in the clean stack takes much of an electron from the metal, so its line is a well-screened state's, up to about 1 eV under the poorly screened one.", "r²SCAN": -0.45, "LAK": -0.44, "PBEsol": -0.39}, {"member": "TiN(111), on the oxide's (001) face: a vacancy of O (built at O353), 0.9 Å outside the electrode's outer plane at interface 2: Hf341, 1.8 Å from the defect's centre, with bonds to four O and one Ti", "note": "In r²SCAN and PBEsol the hole on Hf341 in the clean stack takes much of an electron from the metal, so its line is a well-screened state's, up to about 1 eV under the poorly screened one.", "r²SCAN": 0.0, "LAK": -0.02, "PBEsol": 0.08}, {"member": "W(110) with 5.6 more O per nm², on the oxide's (010) face: a vacancy of O (built at O241), 1.9 Å into the monoclinic HfO₂(010) from the electrode's outer plane at interface 2: Hf232, 2.0 Å from the defect's centre, with bonds to six O and one W", "note": "In r²SCAN, LAK and PBEsol the hole on Hf232 with the defect takes much of an electron from the metal, so its line is a well-screened state's, up to about 1 eV under the poorly screened one.", "r²SCAN": -0.05, "LAK": -0.05, "PBEsol": -0.02}, {"member": "W(110) with 5.6 more O per nm², on the oxide's (010) face: a vacancy of O (built at O79), 1.8 Å into the monoclinic HfO₂(010) from the electrode's outer plane at interface 1: Hf87, 2.0 Å from the defect's centre, with bonds to six O", "note": "In r²SCAN, LAK and PBEsol the hole on Hf87 with the defect takes much of an electron from the metal, so its line is a well-screened state's, up to about 1 eV under the poorly screened one. In r²SCAN, LAK and PBEsol the hole on Hf87 in the clean stack takes much of an electron from the metal, so its line is a well-screened state's, up to about 1 eV under the poorly screened one.", "r²SCAN": -0.79, "LAK": -0.82, "PBEsol": -0.7}], "agreement": {"margin": 0.1, "all methods": {"on_each_member's_sign": {"agree": 9, "disagree": 0, "too_close_to_tell": 5}, "on_each_pair's_order": {"agree": 69, "disagree": 0, "too_close_to_tell": 22}}, "LAK against r²SCAN": {"on_each_member's_sign": {"agree": 11, "disagree": 0, "too_close_to_tell": 3}, "on_each_pair's_order": {"agree": 72, "disagree": 0, "too_close_to_tell": 19}, "mean_difference": -0.0121, "mean_absolute_difference_as_percent_of_the_mean_size": 7.8, "mean_absolute_difference_in_changes_between_members_as_percent_of_their_mean_size": 9.6}, "PBEsol against r²SCAN": {"on_each_member's_sign": {"agree": 9, "disagree": 0, "too_close_to_tell": 5}, "on_each_pair's_order": {"agree": 71, "disagree": 0, "too_close_to_tell": 20}, "mean_difference": 0.0436, "mean_absolute_difference_as_percent_of_the_mean_size": 19.0, "mean_absolute_difference_in_changes_between_members_as_percent_of_their_mean_size": 13.8}}}, {"quantity": "the change that the defect makes in an atom's Mo 3d binding energy, in eV", "methods_and_checks": ["XPS binding energies by ΔSCF in VASP 6.6.1, with plane waves to 420 eV and PAW potentials, in the meta-GGA r²SCAN, the meta-GGA LAK and the GGA PBEsol, each self-consistent. A binding energy is the total energy with one core electron taken from one atom, less the ground state's, with the atoms held. The valence electrons relax about the hole. The hole is spherical and has no spin, and the other core electrons are frozen, so there are no multiplets, spin–orbit splittings, satellites or widths. The structures were relaxed beforehand in our DFT code's r²SCAN. The runs have the one k-point (¼, ¼, 0), 0.2 eV of Gaussian smearing and no spin. The electron goes to the Fermi level, so the cell stays neutral. The hole's periodic images are removed by this study's own model of a Gaussian charge between grounded plates, with the oxide's calculated optical permittivity. The metal's electrons screen the hole, partly on its own atom, whose gain is counted in the bands within about 1 eV of the Fermi level. Holes are made only in the metal and within about 5.5 Å of it, since in so small a cell a further one and its images can pull the oxide's conduction band down to the Fermi level. The defect has the lowest form that a search found near its site, from starts that were built by rule or proposed by learned potentials. It's named as it was built, and its bonds show what it became. Only a few of the added and near atoms have a hole. Most near ones were picked for a bond to an added atom or for the largest change of their potential in our DFT code, so they aren't typical. The Fermi level sets its charge. Its own images are removed by that model too, with the static permittivity and a charge that is fitted to the far atoms' levels. Each binding energy is calculated as a difference from the same line in a gas, and put on an absolute scale by the measured Mo 3d₅/₂ at 233.9 eV in Mo(C₅H₅)₂H₂ (as given in Wiebelhaus, Inorg. Chem.). A shift uses no measured value. Against measurements, this study's HSE06 values (r²SCAN's at metals) were off on average by 0.32 eV (28.4%) in 55 shifts of atoms at interfaces or defects (with the right sign in 50 of the 51 of 0.3 eV or more), 0.33 eV (12.1%) in 16 shifts between layers (with the right sign in 16 of the 16 of 0.3 eV or more) and 0.42 eV (42% of a typical shift of 1 eV) in 38 lines counted from another element's or from a metal's Fermi level. Our marks are 25% with nine right signs in ten for each of the first two groups, and 0.5 eV for the third. By those, the first misses. Without GeO₂'s values, whose miss led us to change Ge's PAW file, the first group was 0.29 eV (26.6%) off, and the first misses. 49 more measured values have no calculated one. A measured peak's assignment to a bonding is itself often inferred, and some were measured on another shell, as Ga's and Ge's 3d. As a test of the frozen core, HSE06's shifts between gas molecules were set against all-electron ΔSCF in PySCF: Mo 3d was, in one shift, 0.33 eV (7%) too large. Each value is one atom's, in one small model, and atoms of one bonding differ by a few tenths of an eV in a glass. The core is frozen but for the hole."], "members": [{"member": "Mo(110) with 5.6 more O per nm², on the oxide's (010) face: a vacancy of O (built at O255), 1.7 Å into the monoclinic HfO₂(010) from the electrode's outer plane at interface 2: Mo9, 2.2 Å from the defect's centre, with bonds to ten Mo and one O", "r²SCAN": -0.31, "LAK": -0.3, "PBEsol": -0.3}, {"member": "Mo(110) with 5.6 more O per nm², on the oxide's (010) face: a vacancy of O (built at O79), 1.9 Å into the monoclinic HfO₂(010) from the electrode's outer plane at interface 1: Mo64, 2.0 Å from the defect's centre, with bonds to ten Mo and two Hf", "r²SCAN": -0.31, "LAK": -0.3, "PBEsol": -0.28}], "agreement": {"margin": 0.1, "all methods": {"on_each_member's_sign": {"agree": 2, "disagree": 0}, "on_each_pair's_order": {"agree": 0, "disagree": 0, "too_close_to_tell": 1}}, "LAK against r²SCAN": {"on_each_member's_sign": {"agree": 2, "disagree": 0}, "on_each_pair's_order": {"agree": 0, "disagree": 0, "too_close_to_tell": 1}, "mean_difference": 0.01, "mean_absolute_difference_as_percent_of_the_mean_size": 3.2, "mean_absolute_difference_in_changes_between_members_as_percent_of_their_mean_size": null}, "PBEsol against r²SCAN": {"on_each_member's_sign": {"agree": 2, "disagree": 0}, "on_each_pair's_order": {"agree": 0, "disagree": 0, "too_close_to_tell": 1}, "mean_difference": 0.02, "mean_absolute_difference_as_percent_of_the_mean_size": 6.5, "mean_absolute_difference_in_changes_between_members_as_percent_of_their_mean_size": null}}}, {"quantity": "the change that the defect makes in an atom's O 1s binding energy, in eV", "methods_and_checks": ["XPS binding energies by ΔSCF in VASP 6.6.1, with plane waves to 420 eV and PAW potentials, in the meta-GGA r²SCAN, the meta-GGA LAK and the GGA PBEsol, each self-consistent. A binding energy is the total energy with one core electron taken from one atom, less the ground state's, with the atoms held. The valence electrons relax about the hole. The hole is spherical and has no spin, and the other core electrons are frozen, so there are no multiplets, spin–orbit splittings, satellites or widths. The structures were relaxed beforehand in our DFT code's r²SCAN. The runs have the one k-point (¼, ¼, 0), 0.2 eV of Gaussian smearing and no spin. The electron goes to the Fermi level, so the cell stays neutral. The hole's periodic images are removed by this study's own model of a Gaussian charge between grounded plates, with the oxide's calculated optical permittivity. The metal's electrons screen the hole, partly on its own atom, whose gain is counted in the bands within about 1 eV of the Fermi level. Holes are made only in the metal and within about 5.5 Å of it, since in so small a cell a further one and its images can pull the oxide's conduction band down to the Fermi level. The defect has the lowest form that a search found near its site, from starts that were built by rule or proposed by learned potentials. It's named as it was built, and its bonds show what it became. Only a few of the added and near atoms have a hole. Most near ones were picked for a bond to an added atom or for the largest change of their potential in our DFT code, so they aren't typical. The Fermi level sets its charge. Its own images are removed by that model too, with the static permittivity and a charge that is fitted to the far atoms' levels. Each binding energy is calculated as a difference from the same line in a gas, and put on an absolute scale by the measured O 1s at 539.9 eV in H₂O (as given in Huang, J. Chem. Theory Comput., 20, 7990, 2024). A shift uses no measured value. Against measurements, this study's HSE06 values (r²SCAN's at metals) were off on average by 0.32 eV (28.4%) in 55 shifts of atoms at interfaces or defects (with the right sign in 50 of the 51 of 0.3 eV or more), 0.33 eV (12.1%) in 16 shifts between layers (with the right sign in 16 of the 16 of 0.3 eV or more) and 0.42 eV (42% of a typical shift of 1 eV) in 38 lines counted from another element's or from a metal's Fermi level. Our marks are 25% with nine right signs in ten for each of the first two groups, and 0.5 eV for the third. By those, the first misses. Without GeO₂'s values, whose miss led us to change Ge's PAW file, the first group was 0.29 eV (26.6%) off, and the first misses. 49 more measured values have no calculated one. A measured peak's assignment to a bonding is itself often inferred, and some were measured on another shell, as Ga's and Ge's 3d. Of the shifts in the first two groups, O's 12 were 0.50 eV (32.1%) off. As a test of the frozen core, HSE06's shifts between gas molecules were set against all-electron ΔSCF in PySCF: O 1s was, on average over 15 shifts, 0.02 eV (1%) off. Each value is one atom's, in one small model, and atoms of one bonding differ by a few tenths of an eV in a glass. The core is frozen but for the hole."], "members": [{"member": "Mo(110) with 5.6 more O per nm², on the oxide's (010) face: a vacancy of O (built at O255), 1.7 Å into the monoclinic HfO₂(010) from the electrode's outer plane at interface 2: O226, 2.3 Å from the defect's centre, with bonds to three Hf", "r²SCAN": 0.16, "LAK": 0.15, "PBEsol": 0.16}, {"member": "Mo(110) with 5.6 more O per nm², on the oxide's (010) face: a vacancy of O (built at O255), 1.7 Å into the monoclinic HfO₂(010) from the electrode's outer plane at interface 2: O254, 2.2 Å from the defect's centre, with bonds to three Mo and one Hf", "r²SCAN": 0.2, "LAK": 0.2, "PBEsol": 0.18}, {"member": "Mo(110) with 5.6 more O per nm², on the oxide's (010) face: a vacancy of O (built at O79), 1.9 Å into the monoclinic HfO₂(010) from the electrode's outer plane at interface 1: O97, 2.2 Å from the defect's centre, with bonds to four Hf", "r²SCAN": 0.15, "LAK": 0.13, "PBEsol": 0.14}, {"member": "TaC(001), on the oxide's (001) face: a vacancy of O (built at O133), 2.1 Å into the monoclinic HfO₂(001) from the electrode's outer plane at interface 1: O138, 3.8 Å from the defect's centre, with bonds to three Hf and one Ta", "note": "With the defect, Hf142 lies 2.1 Å from its own site in the clean stack.", "r²SCAN": 0.62, "LAK": 0.6, "PBEsol": 0.67}, {"member": "TaC(001), on the oxide's (001) face: a vacancy of O (built at O133), 2.1 Å into the monoclinic HfO₂(001) from the electrode's outer plane at interface 1: O152, 2.3 Å from the defect's centre, with bonds to two Hf", "note": "With the defect, Hf142 lies 2.1 Å from its own site in the clean stack.", "r²SCAN": -0.73, "LAK": -0.71, "PBEsol": -0.67}, {"member": "TaN(001), on the oxide's (001) face: a vacancy of O (built at O132), 2.0 Å into the monoclinic HfO₂(001) from the electrode's outer plane at interface 1: O162, 2.6 Å from the defect's centre, with bonds to four Hf", "note": "With the defect, N121 lies 2.4 Å from its own site in the clean stack; N121 has moved onto the site of O132.", "r²SCAN": -0.06, "LAK": -0.05, "PBEsol": -0.04}, {"member": "TaN(001), on the oxide's (001) face: a vacancy of O (built at O308), 1.9 Å into the monoclinic HfO₂(001) from the electrode's outer plane at interface 2: O303, 2.5 Å from the defect's centre, with bonds to two Hf", "note": "With the defect, N7 lies 1.8 Å from its own site in the clean stack; N7 has moved onto the site of O308.", "r²SCAN": -0.36, "LAK": -0.38, "PBEsol": -0.31}, {"member": "TiN(001) with 3.7 more O per nm², on the oxide's (010) face: a vacancy of O (built at O126), 2.0 Å into the monoclinic HfO₂(010) from the electrode's outer plane at interface 1: O147, 2.5 Å from the defect's centre, with bonds to four Hf", "r²SCAN": 0.12, "LAK": 0.06, "PBEsol": 0.12}, {"member": "TiN(001) with 3.7 more O per nm², on the oxide's (010) face: a vacancy of O (built at O126), 2.0 Å into the monoclinic HfO₂(010) from the electrode's outer plane at interface 1: O292, 2.5 Å from the defect's centre, with bonds to two Hf and one Ti", "r²SCAN": 0.12, "LAK": 0.11, "PBEsol": 0.11}, {"member": "TiN(001) with 3.7 more O per nm², on the oxide's (010) face: a vacancy of O (built at O293), 2.0 Å into the monoclinic HfO₂(010) from the electrode's outer plane at interface 2: O263, 0.1 Å from the defect's centre, with bonds to two Hf and one Ti", "note": "With the defect, the defect has rebonded, and left the site at which it was built; O263 lies 2.6 Å from its own site in the clean stack; O263 has moved onto the site of O293; 13 bonds beyond the defect's own atoms have formed or broken, so the changes include a rearrangement of the stack.", "r²SCAN": -0.45, "LAK": -0.43, "PBEsol": -0.46}, {"member": "TiN(001) with 3.7 more O per nm², on the oxide's (010) face: a vacancy of O (built at O293), 2.0 Å into the monoclinic HfO₂(010) from the electrode's outer plane at interface 2: O295, 2.8 Å from the defect's centre, with bonds to three Hf and one Ti", "note": "With the defect, the defect has rebonded, and left the site at which it was built; O263 lies 2.6 Å from its own site in the clean stack; O263 has moved onto the site of O293; 13 bonds beyond the defect's own atoms have formed or broken, so the changes include a rearrangement of the stack.", "r²SCAN": 0.34, "LAK": 0.34, "PBEsol": 0.33}, {"member": "TiN(001) with 7.5 more O per nm², on the oxide's (010) face: a vacancy of O (built at O285), 2.1 Å into the monoclinic HfO₂(010) from the electrode's outer plane at interface 2: O284, 4.6 Å from the defect's centre, with bonds to two Hf and two Ti", "note": "With the defect, 5 bonds beyond the defect's own atoms have formed or broken, so the changes include a rearrangement of the stack.", "r²SCAN": 0.21, "LAK": 0.21, "PBEsol": 0.2}, {"member": "TiN(001) with 7.5 more O per nm², on the oxide's (010) face: a vacancy of O (built at O285), 2.1 Å into the monoclinic HfO₂(010) from the electrode's outer plane at interface 2: O304, 1.6 Å from the defect's centre, with bonds to two Hf and one Ti", "note": "With the defect, 5 bonds beyond the defect's own atoms have formed or broken, so the changes include a rearrangement of the stack.", "r²SCAN": 0.36, "LAK": 0.43, "PBEsol": 0.26}, {"member": "TiN(001) with 7.5 more O per nm², on the oxide's (010) face: a vacancy of O (built at O289), 1.6 Å into the monoclinic HfO₂(010) from the electrode's outer plane at interface 1: O140, 2.2 Å from the defect's centre, with bonds to three Hf", "r²SCAN": 0.49, "LAK": 0.51, "PBEsol": 0.43}, {"member": "TiN(001), on the oxide's (010) face: a vacancy of O (built at O126), 2.0 Å into the monoclinic HfO₂(010) from the electrode's outer plane at interface 1: O137, 2.0 Å from the defect's centre, with bonds to three Hf", "r²SCAN": 0.72, "LAK": 0.67, "PBEsol": 0.75}, {"member": "TiN(001), on the oxide's (010) face: a vacancy of O (built at O269), 2.2 Å into the monoclinic HfO₂(010) from the electrode's outer plane at interface 2: O281, 2.9 Å from the defect's centre, with bonds to three Hf and one Ti", "r²SCAN": -0.13, "LAK": -0.13, "PBEsol": -0.12}, {"member": "TiN(001), on the oxide's (010) face: a vacancy of O (built at O269), 2.2 Å into the monoclinic HfO₂(010) from the electrode's outer plane at interface 2: O282, 2.7 Å from the defect's centre, with bonds to two Hf and one Ti", "r²SCAN": -0.04, "LAK": -0.05, "PBEsol": -0.02}, {"member": "TiN(111), on the oxide's (001) face: a vacancy of O (built at O353), 0.9 Å outside the electrode's outer plane at interface 2: O329, 2.4 Å from the defect's centre, with bonds to three Hf", "r²SCAN": 0.1, "LAK": 0.08, "PBEsol": 0.11}, {"member": "W(110) with 5.6 more O per nm², on the oxide's (010) face: a vacancy of O (built at O241), 1.9 Å into the monoclinic HfO₂(010) from the electrode's outer plane at interface 2: O224, 2.2 Å from the defect's centre, with bonds to three Hf", "r²SCAN": 0.28, "LAK": 0.26, "PBEsol": 0.26}, {"member": "W(110) with 5.6 more O per nm², on the oxide's (010) face: a vacancy of O (built at O79), 1.8 Å into the monoclinic HfO₂(010) from the electrode's outer plane at interface 1: O81, 2.2 Å from the defect's centre, with bonds to two Hf and one W", "r²SCAN": -0.56, "LAK": -0.58, "PBEsol": -0.59}], "agreement": {"margin": 0.1, "all methods": {"on_each_member's_sign": {"agree": 16, "disagree": 0, "too_close_to_tell": 4}, "on_each_pair's_order": {"agree": 151, "disagree": 0, "too_close_to_tell": 39}}, "LAK against r²SCAN": {"on_each_member's_sign": {"agree": 16, "disagree": 0, "too_close_to_tell": 4}, "on_each_pair's_order": {"agree": 158, "disagree": 0, "too_close_to_tell": 32}, "mean_difference": -0.006, "mean_absolute_difference_as_percent_of_the_mean_size": 6.5, "mean_absolute_difference_in_changes_between_members_as_percent_of_their_mean_size": 6.8}, "PBEsol against r²SCAN": {"on_each_member's_sign": {"agree": 17, "disagree": 0, "too_close_to_tell": 3}, "on_each_pair's_order": {"agree": 153, "disagree": 0, "too_close_to_tell": 37}, "mean_difference": -0.0015, "mean_absolute_difference_as_percent_of_the_mean_size": 8.5, "mean_absolute_difference_in_changes_between_members_as_percent_of_their_mean_size": 9.5}}}, {"quantity": "the change that the defect makes in an atom's Ta 4f binding energy, in eV", "methods_and_checks": ["XPS binding energies by ΔSCF in VASP 6.6.1, with plane waves to 420 eV and PAW potentials, in the meta-GGA r²SCAN, the meta-GGA LAK and the GGA PBEsol, each self-consistent. A binding energy is the total energy with one core electron taken from one atom, less the ground state's, with the atoms held. The valence electrons relax about the hole. The hole is spherical and has no spin, and the other core electrons are frozen, so there are no multiplets, spin–orbit splittings, satellites or widths. The structures were relaxed beforehand in our DFT code's r²SCAN. The runs have the one k-point (¼, ¼, 0), 0.2 eV of Gaussian smearing and no spin. The electron goes to the Fermi level, so the cell stays neutral. The hole's periodic images are removed by this study's own model of a Gaussian charge between grounded plates, with the oxide's calculated optical permittivity. The metal's electrons screen the hole, partly on its own atom, whose gain is counted in the bands within about 1 eV of the Fermi level. Holes are made only in the metal and within about 5.5 Å of it, since in so small a cell a further one and its images can pull the oxide's conduction band down to the Fermi level. The defect has the lowest form that a search found near its site, from starts that were built by rule or proposed by learned potentials. It's named as it was built, and its bonds show what it became. Only a few of the added and near atoms have a hole. Most near ones were picked for a bond to an added atom or for the largest change of their potential in our DFT code, so they aren't typical. The Fermi level sets its charge. Its own images are removed by that model too, with the static permittivity and a charge that is fitted to the far atoms' levels. Each binding energy is calculated as a difference from the same line in a gas. A shift uses no measured value. Against measurements, this study's HSE06 values (r²SCAN's at metals) were off on average by 0.32 eV (28.4%) in 55 shifts of atoms at interfaces or defects (with the right sign in 50 of the 51 of 0.3 eV or more), 0.33 eV (12.1%) in 16 shifts between layers (with the right sign in 16 of the 16 of 0.3 eV or more) and 0.42 eV (42% of a typical shift of 1 eV) in 38 lines counted from another element's or from a metal's Fermi level. Our marks are 25% with nine right signs in ten for each of the first two groups, and 0.5 eV for the third. By those, the first misses. Without GeO₂'s values, whose miss led us to change Ge's PAW file, the first group was 0.29 eV (26.6%) off, and the first misses. 49 more measured values have no calculated one. A measured peak's assignment to a bonding is itself often inferred, and some were measured on another shell, as Ga's and Ge's 3d. As a test of the frozen core, HSE06's shifts between gas molecules were set against all-electron ΔSCF in PySCF: Ta 4f was, in one shift, 0.02 eV (1%) too small. Each value is one atom's, in one small model, and atoms of one bonding differ by a few tenths of an eV in a glass. The core is frozen but for the hole."], "members": [{"member": "TaC(001), on the oxide's (001) face: a vacancy of O (built at O133), 2.1 Å into the monoclinic HfO₂(001) from the electrode's outer plane at interface 1: Ta123, 2.2 Å from the defect's centre, with bonds to five C", "note": "With the defect, Hf142 lies 2.1 Å from its own site in the clean stack.", "r²SCAN": -0.09, "LAK": -0.09, "PBEsol": -0.07}, {"member": "TaN(001), on the oxide's (001) face: a vacancy of O (built at O132), 2.0 Å into the monoclinic HfO₂(001) from the electrode's outer plane at interface 1: Ta129, 2.0 Å from the defect's centre, with bonds to five N", "note": "With the defect, N121 lies 2.4 Å from its own site in the clean stack; N121 has moved onto the site of O132.", "r²SCAN": -0.05, "LAK": -0.06, "PBEsol": -0.04}, {"member": "TaN(001), on the oxide's (001) face: a vacancy of O (built at O308), 1.9 Å into the monoclinic HfO₂(001) from the electrode's outer plane at interface 2: Ta26, 2.1 Å from the defect's centre, with bonds to five N", "note": "With the defect, N7 lies 1.8 Å from its own site in the clean stack; N7 has moved onto the site of O308.", "r²SCAN": -0.29, "LAK": -0.24, "PBEsol": -0.33}], "agreement": {"margin": 0.1, "all methods": {"on_each_member's_sign": {"agree": 1, "disagree": 0, "too_close_to_tell": 2}, "on_each_pair's_order": {"agree": 2, "disagree": 0, "too_close_to_tell": 1}}, "LAK against r²SCAN": {"on_each_member's_sign": {"agree": 1, "disagree": 0, "too_close_to_tell": 2}, "on_each_pair's_order": {"agree": 2, "disagree": 0, "too_close_to_tell": 1}, "mean_difference": 0.0133, "mean_absolute_difference_as_percent_of_the_mean_size": 14.0, "mean_absolute_difference_in_changes_between_members_as_percent_of_their_mean_size": 25.0}, "PBEsol against r²SCAN": {"on_each_member's_sign": {"agree": 1, "disagree": 0, "too_close_to_tell": 2}, "on_each_pair's_order": {"agree": 2, "disagree": 0, "too_close_to_tell": 1}, "mean_difference": -0.00333, "mean_absolute_difference_as_percent_of_the_mean_size": 16.3, "mean_absolute_difference_in_changes_between_members_as_percent_of_their_mean_size": 25.0}}}, {"quantity": "the change that the defect makes in an atom's N 1s binding energy, in eV", "methods_and_checks": ["XPS binding energies by ΔSCF in VASP 6.6.1, with plane waves to 420 eV and PAW potentials, in the meta-GGA r²SCAN, the meta-GGA LAK and the GGA PBEsol, each self-consistent. A binding energy is the total energy with one core electron taken from one atom, less the ground state's, with the atoms held. The valence electrons relax about the hole. The hole is spherical and has no spin, and the other core electrons are frozen, so there are no multiplets, spin–orbit splittings, satellites or widths. The structures were relaxed beforehand in our DFT code's r²SCAN. The runs have the one k-point (¼, ¼, 0), 0.2 eV of Gaussian smearing and no spin. The electron goes to the Fermi level, so the cell stays neutral. The hole's periodic images are removed by this study's own model of a Gaussian charge between grounded plates, with the oxide's calculated optical permittivity. The metal's electrons screen the hole, partly on its own atom, whose gain is counted in the bands within about 1 eV of the Fermi level. Holes are made only in the metal and within about 5.5 Å of it, since in so small a cell a further one and its images can pull the oxide's conduction band down to the Fermi level. The defect has the lowest form that a search found near its site, from starts that were built by rule or proposed by learned potentials. It's named as it was built, and its bonds show what it became. Only a few of the added and near atoms have a hole. Most near ones were picked for a bond to an added atom or for the largest change of their potential in our DFT code, so they aren't typical. The Fermi level sets its charge. Its own images are removed by that model too, with the static permittivity and a charge that is fitted to the far atoms' levels. Each binding energy is calculated as a difference from the same line in a gas, and put on an absolute scale by the measured N 1s at 405.56 eV in NH₃ (as given in Huang, J. Chem. Theory Comput., 20, 7990, 2024). A shift uses no measured value. Against measurements, this study's HSE06 values (r²SCAN's at metals) were off on average by 0.32 eV (28.4%) in 55 shifts of atoms at interfaces or defects (with the right sign in 50 of the 51 of 0.3 eV or more), 0.33 eV (12.1%) in 16 shifts between layers (with the right sign in 16 of the 16 of 0.3 eV or more) and 0.42 eV (42% of a typical shift of 1 eV) in 38 lines counted from another element's or from a metal's Fermi level. Our marks are 25% with nine right signs in ten for each of the first two groups, and 0.5 eV for the third. By those, the first misses. Without GeO₂'s values, whose miss led us to change Ge's PAW file, the first group was 0.29 eV (26.6%) off, and the first misses. 49 more measured values have no calculated one. A measured peak's assignment to a bonding is itself often inferred, and some were measured on another shell, as Ga's and Ge's 3d. As a test of the frozen core, HSE06's shifts between gas molecules were set against all-electron ΔSCF in PySCF: N 1s was, on average over 5 shifts, 0.07 eV (2%) off. Each value is one atom's, in one small model, and atoms of one bonding differ by a few tenths of an eV in a glass. The core is frozen but for the hole."], "members": [{"member": "TaN(001), on the oxide's (001) face: a vacancy of O (built at O132), 2.0 Å into the monoclinic HfO₂(001) from the electrode's outer plane at interface 1: N121, 0.2 Å from the defect's centre, with bonds to two Hf and one Ta", "note": "With the defect, N121 lies 2.4 Å from its own site in the clean stack; N121 has moved onto the site of O132.", "r²SCAN": -0.49, "LAK": -0.48, "PBEsol": -0.57}, {"member": "TaN(001), on the oxide's (001) face: a vacancy of O (built at O308), 1.9 Å into the monoclinic HfO₂(001) from the electrode's outer plane at interface 2: N7, 0.8 Å from the defect's centre, with bonds to three Ta and two Hf", "note": "With the defect, N7 lies 1.8 Å from its own site in the clean stack; N7 has moved onto the site of O308.", "r²SCAN": -0.84, "LAK": -0.85, "PBEsol": -0.88}], "agreement": {"margin": 0.1, "all methods": {"on_each_member's_sign": {"agree": 2, "disagree": 0}, "on_each_pair's_order": {"agree": 1, "disagree": 0}}, "LAK against r²SCAN": {"on_each_member's_sign": {"agree": 2, "disagree": 0}, "on_each_pair's_order": {"agree": 1, "disagree": 0}, "mean_difference": 0.0, "mean_absolute_difference_as_percent_of_the_mean_size": 1.5, "mean_absolute_difference_in_changes_between_members_as_percent_of_their_mean_size": 5.7}, "PBEsol against r²SCAN": {"on_each_member's_sign": {"agree": 2, "disagree": 0}, "on_each_pair's_order": {"agree": 1, "disagree": 0}, "mean_difference": -0.06, "mean_absolute_difference_as_percent_of_the_mean_size": 9.0, "mean_absolute_difference_in_changes_between_members_as_percent_of_their_mean_size": 11.4}}}, {"quantity": "the change that the defect makes in an atom's Ti 2p binding energy, in eV", "methods_and_checks": ["XPS binding energies by ΔSCF in VASP 6.6.1, with plane waves to 420 eV and PAW potentials, in the meta-GGA r²SCAN, the meta-GGA LAK and the GGA PBEsol, each self-consistent. A binding energy is the total energy with one core electron taken from one atom, less the ground state's, with the atoms held. The valence electrons relax about the hole. The hole is spherical and has no spin, and the other core electrons are frozen, so there are no multiplets, spin–orbit splittings, satellites or widths. The structures were relaxed beforehand in our DFT code's r²SCAN. The runs have the one k-point (¼, ¼, 0), 0.2 eV of Gaussian smearing and no spin. The electron goes to the Fermi level, so the cell stays neutral. The hole's periodic images are removed by this study's own model of a Gaussian charge between grounded plates, with the oxide's calculated optical permittivity. The metal's electrons screen the hole, partly on its own atom, whose gain is counted in the bands within about 1 eV of the Fermi level. Holes are made only in the metal and within about 5.5 Å of it, since in so small a cell a further one and its images can pull the oxide's conduction band down to the Fermi level. The defect has the lowest form that a search found near its site, from starts that were built by rule or proposed by learned potentials. It's named as it was built, and its bonds show what it became. Only a few of the added and near atoms have a hole. Most near ones were picked for a bond to an added atom or for the largest change of their potential in our DFT code, so they aren't typical. The Fermi level sets its charge. Its own images are removed by that model too, with the static permittivity and a charge that is fitted to the far atoms' levels. Each binding energy is calculated as a difference from the same line in a gas, and put on an absolute scale by the measured Ti 2p₃/₂ at 465.4 eV in TiCl₄ (as given in Kahk, Faraday Discuss., 236, 364, 2022). A shift uses no measured value. Against measurements, this study's HSE06 values (r²SCAN's at metals) were off on average by 0.32 eV (28.4%) in 55 shifts of atoms at interfaces or defects (with the right sign in 50 of the 51 of 0.3 eV or more), 0.33 eV (12.1%) in 16 shifts between layers (with the right sign in 16 of the 16 of 0.3 eV or more) and 0.42 eV (42% of a typical shift of 1 eV) in 38 lines counted from another element's or from a metal's Fermi level. Our marks are 25% with nine right signs in ten for each of the first two groups, and 0.5 eV for the third. By those, the first misses. Without GeO₂'s values, whose miss led us to change Ge's PAW file, the first group was 0.29 eV (26.6%) off, and the first misses. 49 more measured values have no calculated one. A measured peak's assignment to a bonding is itself often inferred, and some were measured on another shell, as Ga's and Ge's 3d. As a test of the frozen core, HSE06's shifts between gas molecules were set against all-electron ΔSCF in PySCF: Ti 2p was, in one shift, 0.29 eV (7%) too large. Each value is one atom's, in one small model, and atoms of one bonding differ by a few tenths of an eV in a glass. The core is frozen but for the hole."], "members": [{"member": "TiN(001) with 3.7 more O per nm², on the oxide's (010) face: a vacancy of O (built at O126), 2.0 Å into the monoclinic HfO₂(010) from the electrode's outer plane at interface 1: Ti115, 2.3 Å from the defect's centre, with bonds to five N", "r²SCAN": -0.59, "LAK": -0.62, "PBEsol": -0.53}, {"member": "TiN(001) with 3.7 more O per nm², on the oxide's (010) face: a vacancy of O (built at O293), 2.0 Å into the monoclinic HfO₂(010) from the electrode's outer plane at interface 2: Ti17, 2.0 Å from the defect's centre, with bonds to five N and one O", "note": "With the defect, the defect has rebonded, and left the site at which it was built; O263 lies 2.6 Å from its own site in the clean stack; O263 has moved onto the site of O293; 13 bonds beyond the defect's own atoms have formed or broken, so the changes include a rearrangement of the stack.", "r²SCAN": -0.2, "LAK": -0.21, "PBEsol": -0.18}, {"member": "TiN(001) with 7.5 more O per nm², on the oxide's (010) face: a vacancy of O (built at O285), 2.1 Å into the monoclinic HfO₂(010) from the electrode's outer plane at interface 2: Ti17, 2.4 Å from the defect's centre, with bonds to five N and one O", "note": "With the defect, 5 bonds beyond the defect's own atoms have formed or broken, so the changes include a rearrangement of the stack.", "r²SCAN": -0.08, "LAK": -0.06, "PBEsol": -0.11}, {"member": "TiN(001) with 7.5 more O per nm², on the oxide's (010) face: a vacancy of O (built at O289), 1.6 Å into the monoclinic HfO₂(010) from the electrode's outer plane at interface 1: Ti115, 2.1 Å from the defect's centre, with bonds to five N", "r²SCAN": -0.46, "LAK": -0.48, "PBEsol": -0.4}, {"member": "TiN(001), on the oxide's (010) face: a vacancy of O (built at O126), 2.0 Å into the monoclinic HfO₂(010) from the electrode's outer plane at interface 1: Ti105, 2.1 Å from the defect's centre, with bonds to five N", "r²SCAN": -0.32, "LAK": -0.3, "PBEsol": -0.34}, {"member": "TiN(001), on the oxide's (010) face: a vacancy of O (built at O269), 2.2 Å into the monoclinic HfO₂(010) from the electrode's outer plane at interface 2: Ti16, 2.3 Å from the defect's centre, with bonds to five N", "r²SCAN": -0.18, "LAK": -0.16, "PBEsol": -0.19}, {"member": "TiN(111), on the oxide's (001) face: a vacancy of O (built at O353), 0.9 Å outside the electrode's outer plane at interface 2: Ti15, 2.0 Å from the defect's centre, with bonds to three N and two O", "r²SCAN": -0.34, "LAK": -0.32, "PBEsol": -0.36}], "agreement": {"margin": 0.1, "all methods": {"on_each_member's_sign": {"agree": 6, "disagree": 0, "too_close_to_tell": 1}, "on_each_pair's_order": {"agree": 14, "disagree": 0, "too_close_to_tell": 7}}, "LAK against r²SCAN": {"on_each_member's_sign": {"agree": 6, "disagree": 0, "too_close_to_tell": 1}, "on_each_pair's_order": {"agree": 17, "disagree": 0, "too_close_to_tell": 4}, "mean_difference": 0.00286, "mean_absolute_difference_as_percent_of_the_mean_size": 6.5, "mean_absolute_difference_in_changes_between_members_as_percent_of_their_mean_size": 11.7}, "PBEsol against r²SCAN": {"on_each_member's_sign": {"agree": 6, "disagree": 0, "too_close_to_tell": 1}, "on_each_pair's_order": {"agree": 15, "disagree": 0, "too_close_to_tell": 6}, "mean_difference": 0.00857, "mean_absolute_difference_as_percent_of_the_mean_size": 10.1, "mean_absolute_difference_in_changes_between_members_as_percent_of_their_mean_size": 21.1}}}, {"quantity": "the change that the defect makes in an atom's W 4f binding energy, in eV", "methods_and_checks": ["XPS binding energies by ΔSCF in VASP 6.6.1, with plane waves to 420 eV and PAW potentials, in the meta-GGA r²SCAN, the meta-GGA LAK and the GGA PBEsol, each self-consistent. A binding energy is the total energy with one core electron taken from one atom, less the ground state's, with the atoms held. The valence electrons relax about the hole. The hole is spherical and has no spin, and the other core electrons are frozen, so there are no multiplets, spin–orbit splittings, satellites or widths. The structures were relaxed beforehand in our DFT code's r²SCAN. The runs have the one k-point (¼, ¼, 0), 0.2 eV of Gaussian smearing and no spin. The electron goes to the Fermi level, so the cell stays neutral. The hole's periodic images are removed by this study's own model of a Gaussian charge between grounded plates, with the oxide's calculated optical permittivity. The metal's electrons screen the hole, partly on its own atom, whose gain is counted in the bands within about 1 eV of the Fermi level. Holes are made only in the metal and within about 5.5 Å of it, since in so small a cell a further one and its images can pull the oxide's conduction band down to the Fermi level. The defect has the lowest form that a search found near its site, from starts that were built by rule or proposed by learned potentials. It's named as it was built, and its bonds show what it became. Only a few of the added and near atoms have a hole. Most near ones were picked for a bond to an added atom or for the largest change of their potential in our DFT code, so they aren't typical. The Fermi level sets its charge. Its own images are removed by that model too, with the static permittivity and a charge that is fitted to the far atoms' levels. Each binding energy is calculated as a difference from the same line in a gas, and put on an absolute scale by the measured W 4f₇/₂ at 37.92 eV in W(CO)₆ (as given in Chen, Lawrence Berkeley Laboratory preprint LBL-11443, 1980). A shift uses no measured value. Against measurements, this study's HSE06 values (r²SCAN's at metals) were off on average by 0.32 eV (28.4%) in 55 shifts of atoms at interfaces or defects (with the right sign in 50 of the 51 of 0.3 eV or more), 0.33 eV (12.1%) in 16 shifts between layers (with the right sign in 16 of the 16 of 0.3 eV or more) and 0.42 eV (42% of a typical shift of 1 eV) in 38 lines counted from another element's or from a metal's Fermi level. Our marks are 25% with nine right signs in ten for each of the first two groups, and 0.5 eV for the third. By those, the first misses. Without GeO₂'s values, whose miss led us to change Ge's PAW file, the first group was 0.29 eV (26.6%) off, and the first misses. 49 more measured values have no calculated one. A measured peak's assignment to a bonding is itself often inferred, and some were measured on another shell, as Ga's and Ge's 3d. Of the shifts in the first two groups, W's 3 were 0.08 eV (22%) off, too small. As a test of the frozen core, HSE06's shifts between gas molecules were set against all-electron ΔSCF in PySCF: W 4f was, in one shift, 0.20 eV (5%) too large. Each value is one atom's, in one small model, and atoms of one bonding differ by a few tenths of an eV in a glass. The core is frozen but for the hole."], "members": [{"member": "W(110) with 5.6 more O per nm², on the oxide's (010) face: a vacancy of O (built at O241), 1.9 Å into the monoclinic HfO₂(010) from the electrode's outer plane at interface 2: W15, 2.0 Å from the defect's centre, with bonds to ten W and two Hf", "r²SCAN": -0.47, "LAK": -0.49, "PBEsol": -0.41}, {"member": "W(110) with 5.6 more O per nm², on the oxide's (010) face: a vacancy of O (built at O79), 1.8 Å into the monoclinic HfO₂(010) from the electrode's outer plane at interface 1: W72, 2.3 Å from the defect's centre, with bonds to ten W and one O", "r²SCAN": -0.3, "LAK": -0.29, "PBEsol": -0.28}], "agreement": {"margin": 0.1, "all methods": {"on_each_member's_sign": {"agree": 2, "disagree": 0}, "on_each_pair's_order": {"agree": 1, "disagree": 0}}, "LAK against r²SCAN": {"on_each_member's_sign": {"agree": 2, "disagree": 0}, "on_each_pair's_order": {"agree": 1, "disagree": 0}, "mean_difference": -0.005, "mean_absolute_difference_as_percent_of_the_mean_size": 3.9, "mean_absolute_difference_in_changes_between_members_as_percent_of_their_mean_size": 17.6}, "PBEsol against r²SCAN": {"on_each_member's_sign": {"agree": 2, "disagree": 0}, "on_each_pair's_order": {"agree": 1, "disagree": 0}, "mean_difference": 0.04, "mean_absolute_difference_as_percent_of_the_mean_size": 10.4, "mean_absolute_difference_in_changes_between_members_as_percent_of_their_mean_size": 23.5}}}]}